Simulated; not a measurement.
{"formula": "PbBPO5", "space_group": "P3_121", "property": "surface energy and band edges", "of": {"face": "(1 0 -1 0)", "termination": "O, with O at 0.83 Å and PbP at 1.12 Å beneath it as cut"}, "method": {"name": "r²SCAN on a slab, with HSE06 for the band edges that are marked so", "program": "dft", "known_error": "In our tests on ten faces, ionisation energies were on average 0.4 eV off in HSE06 and 0.8 in r²SCAN, and up to 1.1 and 1.7 too low (MgO), and seven faces' affinities 0.3 and 0.4 eV off on average, and up to 0.9 and 1.2; the surface energy is untested."}, "notes": ["The band edges are the crystal's own, and leave out the face's states in the gap.", "The cut isn't flat, but goes round some atoms.", "The cut breaks 16.8 Pb–O (2.53 to 2.81 Å) bonds per nm², for the two new faces together.", "The slab is bare and stoichiometric. A learned potential (PET-OMat) chose its cut and starting positions, from which r²SCAN relaxed it, with its middle held. A reconstruction may have been missed.", "The remaining notes are on the crystal's structure and ground state.", "The gap in r²SCAN is typically 20 to 30% too narrow, by our tests.", "With spin–orbit coupling a gap in r²SCAN is usually too narrow, so it needn't be nearer the real one than the gap without."], "values": {"surface_energy_J_per_m2": 0.45, "ionisation_energy_eV": 8.29, "electron_affinity_eV": 3.27, "ionisation_energy_hse06_eV": 9.07, "electron_affinity_hse06_eV": 3.01, "gap_at_face_eV": 4.26, "filled_surface_states_above_valence_top_eV": 0.77, "tensile_surface_stress_averaged_over_directions_N_per_m": 0.5, "outer_atoms_move_out_from_slab_middle_A": {"O": 0.09}}, "structure": {"cell": {"a": 6.929, "c": 6.875}, "sites": [["Pb", "3a", 0.3897, 0, "1/3"], ["B", "3a", 0.902, 0, "1/3"], ["P", "3b", 0.4009, 0, "5/6"], ["O", "3b", 0.9564, 0, "5/6"], ["O", "6c", 0.1381, 0.5824, 0.3102], ["O", "6c", 0.1473, 0.3328, 0.0396]], "relaxed_in": "r²SCAN", "starting_structure": "a calculated one from the Materials Project", "slab": {"atoms": 72, "thickness_A": 18.0, "surface_cell": {"a": 6.87, "b": 6.93, "gamma": 90.0}}}, "ground_state": {"method": "r²SCAN", "program": "dft", "energy_above_hull_meV_per_atom": 0, "magnetic_order": "none"}, "notes_on_the_results": {"notes": ["The values leave out spin–orbit coupling, which takes the crystal's gap from 5.02 to 4.42 eV, and can move both band edges."]}, "run_times": {"this_property": ["The learned potential PET-OMat, first guess at the structure, which DFT may not use (24 atoms): 10 s on 4 vCPUs (AMD EPYC).", "The learned potential PET-OMat, screening and relaxations of candidate slabs, 5 runs (at most 128 atoms): from 3.2 min (1 face) to 15 min (12 faces) on 16 vCPUs, summing to 30 min.", "r²SCAN relaxation in a fixed cell, 4 runs (cell with vacuum): from 22 s (48 atoms, 9 k-points, 8 steps) to 3.9 min (192 atoms, 3 k-points, 14 steps) on 16 vCPUs, summing to 7.0 min.", "r²SCAN single point, 7 runs: from 16 s (24 atoms, 36 k-points) to 70 s (24 atoms, 72 k-points) on 4 vCPUs, summing to 4.2 min.", "r²SCAN single point, 10 runs: from 20 s (72 atoms, 9 k-points, cell with vacuum) to 6.6 min (144 atoms, 36 k-points, cell with vacuum) on 16 vCPUs (AMD EPYC), summing to 22 min.", "r²SCAN single point (120 atoms, 6 k-points, cell with vacuum): 5 s on one H100 GPU.", "r²SCAN single point with band energies, 2 runs (cell with vacuum): 39 s (72 atoms, 9 k-points, bands at 16 k-points) and 5.5 min (192 atoms, 6 k-points, bands at 11 k-points) on 16 vCPUs (AMD EPYC).", "r²SCAN single point with band energies, 2 runs (24 atoms, bands at 1 k-point): 10 s (18 k-points) and 10 s (3×3×3 k-mesh) on 4 vCPUs (AMD EPYC).", "HSE06 single point with band energies (24 atoms, 18 k-points, bands at 2 k-points): 23 s on 16 vCPUs (AMD EPYC).", "HSE06 single point (48 atoms, 4 k-points, cell with vacuum): 36 s on 16 vCPUs (AMD EPYC).", "Together these used 18 vCPU-hours and 5 s of an H100.", "These runs were for 5 cuts of its faces together."]}}